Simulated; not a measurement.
{"formula": "Sr2GaGe3", "space_group": "Cm", "property": "Bader charges", "method": {"name": "r²SCAN, with Bader's analysis of the density", "program": "our DFT code", "known_error": "In our tests on over 100 crystals, our DFT code's and VASP's mean charges of an element differed by 0.01 e in the median, and by about 0.3 e at most, in perchlorates, where our DFT code's match a calculation with all the electrons."}, "notes": ["Sites are numbered by element in the order of the structure's list, and are given only where an element's atoms differ by 0.05 e or more.", "A Bader charge is not an oxidation state: in a salt it's usually smaller, and in an alloy it also counts how the atoms share the space.", "Our own script averages the atoms' charges, and gives any maximum of the density on a bond between two like atoms of a non-metal or metalloid to those atoms.", "Electrons between the atoms, as in an electride, count as an atom's unless the density has a maximum there."], "caution": "The crystal's structure or ground state is in some doubt; see the notes after the results.", "structure": {"cell": {"a": 12.355, "b": 4.174, "c": 7.228, "beta": 125.63}, "sites": [["Sr", "2a", 0, 0, 0], ["Sr", "2a", 0.4975, 0, 0.4965], ["Ga", "2a", 0.2109, 0, 0.879], ["Ge", "2a", 0.2916, 0, 0.6266], ["Ge", "2a", 0.7062, 0, 0.3707], ["Ge", "2a", 0.7861, 0, 0.1167]], "relaxed_in": "r²SCAN", "starting_structure": "a calculated one from the Alexandria database"}, "values": {"mean_charges_e": {"Sr": 1.35, "Ga": -0.38, "Ge": -0.77}, "charges_of_unlike_sites_e": {"Ge1": -0.78, "Ge2": -0.65, "Ge3": -0.88}, "mean_basin_volumes_Å3": {"Sr": 20.3, "Ga": 25.1, "Ge": 28.6}}, "ground_state": {"method": "r²SCAN", "program": "our DFT code", "energy_above_hull_meV_per_atom": 23, "magnetic_order": "none"}, "notes_on_the_results": {"notes": ["The remaining notes are on the crystal's structure and ground state.", "The crystal's relaxation moved far from the starting structure."]}, "run_times": {"this_property": ["Our DFT code, r²SCAN single point with Bader charges (6 atoms, 576 k-points): 37 s on 4 vCPUs (AMD EPYC)."]}}